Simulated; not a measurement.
{"formula": "LaFeC", "space_group": "Fmmm", "property": "magnetic ordering temperature, exchange couplings and magnons", "method": {"name": "r²SCAN linear response, with a classical Monte Carlo", "program": "The DFT code and UppASD 6.0.2"}, "notes": ["The spins are turned slightly, with all the electrons free to relax, and the energy is mapped on E = −Σ J e·e over pairs of unit vectors, so a positive J favours parallel spins.", "The Curie–Weiss temperature is much rougher than an ordering temperature, and can have the wrong sign where couplings compete.", "A coupling's neighbours are the number of such pairs that an atom of its first site has, on average.", "The remaining notes are on the crystal's structure and ground state.", "r²SCAN puts the magnetic metals Cr, Fe and Co too low in energy beside many of their compounds, so one that has been made can seem unstable, most of all where that element is among its competing phases.", "r²SCAN+rVV10 can give a metal moments that are too large, or that the real one lacks, and can choose the wrong order."], "caution": "Some of these results are doubtful; see the notes after them.", "values": {"neel_temperature_K": 278, "mean_field_temperature_K": 409, "curie_weiss_temperature_K": -278, "model_keeps_the_order": true, "magnon_bandwidth_meV": 281, "fastest_magnon_speed_km_per_s": 110, "slowest_magnon_speed_km_per_s": 23, "mean_spins_with_what_they_induce_μB": {"Fe": 0.92}, "chief_couplings": [{"pair": "Fe–Fe", "distance_Å": 2.37, "neighbours": 2, "spins": "parallel", "J_meV": -1.7}, {"pair": "Fe–Fe", "distance_Å": 2.43, "neighbours": 2, "spins": "opposed", "J_meV": -11.2}, {"pair": "Fe–Fe", "distance_Å": 3.39, "neighbours": 4, "spins": "opposed", "J_meV": -15.5}, {"pair": "Fe–Fe", "distance_Å": 4.74, "neighbours": 2, "spins": "parallel", "J_meV": 10.2}, {"pair": "Fe–Fe", "distance_Å": 5.33, "neighbours": 4, "spins": "opposed", "J_meV": 1.9}, {"pair": "Fe–Fe", "distance_Å": 5.4, "neighbours": 4, "spins": "parallel", "J_meV": -1.1}, {"pair": "Fe–Fe", "distance_Å": 7.11, "neighbours": 2, "spins": "parallel", "J_meV": 2.0}, {"pair": "Fe–Fe", "distance_Å": 10.0, "neighbours": 8, "spins": "parallel", "J_meV": 0.6}]}, "structure": {"cell": {"a": 4.74, "b": 4.857, "c": 17.499}, "sites": [["La", "8i", 0, 0, 0.1072], ["Fe", "8f", 0.25, 0.25, 0.25], ["C", "8i", 0, 0, 0.3096]], "relaxed_in": "r²SCAN+rVV10", "starting_structure": "a guess, made by putting other elements into another crystal's structure, and relaxing or resizing it with learned potentials"}, "ground_state": {"method": "r²SCAN+rVV10", "program": "dft", "energy_above_hull_meV_per_atom": 104, "magnetic_order": "antiferromagnetic"}, "notes_on_the_results": {"notes": ["The state that began with all its spins parallel has moments of quite other sizes, and lies 16 meV per spin above this order in r²SCAN+rVV10, which is far less than in the model. So its spins don't follow the model, and none of these values can be relied on.", "In this calculation it is a metal.", "All of one atom's couplings add up to: Fe +106 meV. In such a sum each counts as positive where it favours this order. The model fades them out between 12 and 24 Å, and each sum is of the faded ones, though the chief couplings are given whole. In the model, parallel spins lie 89 meV per spin above this order, with the structure held.", "In the model this order is stable against every small turn, so no spiral, canting or other order lies lower.", "In one direction its order has next to no stiffness, since its layers or chains are hardly coupled or since couplings cancel, and a lone layer or chain of such spins never quite orders. So the Monte Carlo's figure is only an estimate: the temperature at which the order spreads across the finite sample that was simulated, or across one of its layers. Whether and where the real crystal orders would depend on its anisotropy and on quantum fluctuations, which are left out.", "The magnons are from linear spin-wave theory without anisotropy. The higher magnons would be broadened by the electrons' spin flips. The model holds these small moments at a fixed size, so its magnons may be far off.", "The response is on a k-mesh of 576 points, with a smearing of 0.1 eV.", "Moments this small change their size as they turn, which the model leaves out, so the temperatures may be wrong by a factor of two or more.", "A metal's distant couplings converge slowly. In our test on 142 metals of up to 16 atoms, by the force theorem, a k-mesh 1.5 times as fine, with the couplings faded out by 36 Å, changed the mean-field temperature by a median 1%. It changed those stiffnesses and magnon speeds that we would give as values by a median 3%, and one in ten by over 14%, and it reversed the order's stability against small turns in 9 of the metals.", "The remaining notes are on the crystal's structure and ground state.", "The crystal's relaxation moved far from the starting structure.", "The crystal's relaxation began in space group C2/m with 6 atoms in the primitive cell, and ended within 0.03 Å of the higher symmetry of space group Fmmm.", "The crystal's strongest bonds, judged by their lengths, formed layers before its relaxation, and now form a three-dimensional network.", "Another structure of this formula, one from Alexandria in space group C2/m, lies 15 meV per atom below the crystal."]}, "run_times": {"this_property": ["r²SCAN single point (12 atoms, 72 k-points, spin-polarised, light settings): 14 s on 4 vCPUs (AMD EPYC).", "r²SCAN single point with exchange couplings (12 atoms, 576 k-points, spin-polarised): 15 min on 16 vCPUs (Intel Xeon).", "UppASD, classical Heisenberg Monte Carlo temperature scan with the model's ground state and spin waves (4 spins and 2,300 couplings per cell, supercells of some thousands of spins): 5.3 min on 4 vCPUs (Intel Xeon).", "Together these used 4.3 vCPU-hours."]}}